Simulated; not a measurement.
{"series": "Ions by the loss of O from SO2Clₙ, in the gas", "what_changes": "the number of Cl ligands, n", "about": "These values are gathered from the members' own records, and the series may have further members that aren't given here. A pair of members is compared in the methods that have both. The methods disagree on it if two put it in opposite orders, each by more than any stated margin, and it's otherwise too close to tell if one is within that margin. Signs are counted likewise. A percentage is null where the mean size is within the margin. Agreement between methods doesn't show that they're right.", "quantities": [{"quantity": "the threshold at 0 K of dissociative attachment, with the electron on what is lost, in eV", "methods_and_checks": ["A threshold is the least energy that an electron has to bring for the parts at rest, with no barrier or resonance calculated, and a negative one means that the step gives out energy. Single points in PySCF, in a triple-zeta basis with diffuse functions (quadruple zeta for CCSD(T)), on ωB97X-D3(BJ) structures, with a shared spin–orbit shift and, unless the value is vertical, zero-point energy. A member may never have been made. Each ion has the lowest form that any start reached. Other isomers weren't searched for, and may lie lower. Thresholds of attachment aren't checked against measurements."], "members": [{"member": "e⁻ + SO2 → SO + O⁻", "ωB97M-V": 4.05, "PBE0-D3(BJ)": 3.94, "r²SCAN-D4": 3.93, "B2GP-PLYP-D3(BJ)": 4.0, "CCSD(T)": 4.12}, {"member": "e⁻ + SO2Cl → SOCl + O⁻", "ωB97M-V": 2.1, "PBE0-D3(BJ)": 2.26, "r²SCAN-D4": 2.35, "B2GP-PLYP-D3(BJ)": 2.17, "CCSD(T)": 2.2}, {"member": "e⁻ + SO2Cl2 → SOCl2 + O⁻", "ωB97M-V": 2.49, "PBE0-D3(BJ)": 2.61, "r²SCAN-D4": 2.6, "B2GP-PLYP-D3(BJ)": 2.52, "CCSD(T)": 2.6}], "agreement": {"margin": 0.05, "all methods": {"on_each_member's_sign": {"agree": 3, "disagree": 0}, "on_each_pair's_order": {"agree": 3, "disagree": 0}}, "PBE0-D3(BJ) against ωB97M-V": {"on_each_member's_sign": {"agree": 3, "disagree": 0}, "on_each_pair's_order": {"agree": 3, "disagree": 0}, "mean_difference": 0.0567, "mean_absolute_difference_as_percent_of_the_mean_size": 4.5, "mean_absolute_difference_in_changes_between_members_as_percent_of_their_mean_size": 13.8}, "r²SCAN-D4 against ωB97M-V": {"on_each_member's_sign": {"agree": 3, "disagree": 0}, "on_each_pair's_order": {"agree": 3, "disagree": 0}, "mean_difference": 0.08, "mean_absolute_difference_as_percent_of_the_mean_size": 5.6, "mean_absolute_difference_in_changes_between_members_as_percent_of_their_mean_size": 19.0}, "B2GP-PLYP-D3(BJ) against ωB97M-V": {"on_each_member's_sign": {"agree": 3, "disagree": 0}, "on_each_pair's_order": {"agree": 3, "disagree": 0}, "mean_difference": 0.0167, "mean_absolute_difference_as_percent_of_the_mean_size": 1.7, "mean_absolute_difference_in_changes_between_members_as_percent_of_their_mean_size": 6.2}, "CCSD(T) against ωB97M-V": {"on_each_member's_sign": {"agree": 3, "disagree": 0}, "on_each_pair's_order": {"agree": 3, "disagree": 0}, "mean_difference": 0.0933, "mean_absolute_difference_as_percent_of_the_mean_size": 3.2, "mean_absolute_difference_in_changes_between_members_as_percent_of_their_mean_size": 2.1}}}, {"quantity": "the threshold at 0 K of dissociative ionisation, in eV", "methods_and_checks": ["A threshold is the least energy that an electron has to bring for the parts at rest, with no barrier or resonance calculated, and a negative one means that the step gives out energy. Single points in PySCF, in a triple-zeta basis with diffuse functions (quadruple zeta for CCSD(T)), on ωB97X-D3(BJ) structures, with a shared spin–orbit shift and, unless the value is vertical, zero-point energy. A member may never have been made. Each ion has the lowest form that any start reached. Other isomers weren't searched for, and may lie lower. The check that follows covers only the members that are marked as within it. On 16 measured thresholds of dissociative ionisation (of halomethanes, three hydrides and three carbonyls), ωB97M-V is off by a mean of 0.25 eV (2.1%), which passes the limit of 3% that was set beforehand, as do its trends."], "members": [{"member": "e⁻ + SO2 → SO⁺ + O + 2 e⁻", "ωB97M-V": 15.82, "PBE0-D3(BJ)": 15.84, "r²SCAN-D4": 15.99, "B2GP-PLYP-D3(BJ)": 15.69, "CCSD(T)": 15.77}, {"member": "e⁻ + SO2Cl → SOCl⁺ + O + 2 e⁻", "ωB97M-V": 13.06, "PBE0-D3(BJ)": 13.28, "r²SCAN-D4": 13.45, "B2GP-PLYP-D3(BJ)": 13.05, "CCSD(T)": 13.05}, {"member": "e⁻ + SO2Cl2 → SOCl2⁺ + O + 2 e⁻", "ωB97M-V": 14.68, "PBE0-D3(BJ)": 14.57, "r²SCAN-D4": 14.63, "B2GP-PLYP-D3(BJ)": 14.65, "CCSD(T)": 14.76}], "agreement": {"margin": 0.05, "all methods": {"on_each_member's_sign": {"agree": 3, "disagree": 0}, "on_each_pair's_order": {"agree": 3, "disagree": 0}}, "PBE0-D3(BJ) against ωB97M-V": {"on_each_member's_sign": {"agree": 3, "disagree": 0}, "on_each_pair's_order": {"agree": 3, "disagree": 0}, "mean_difference": 0.0433, "mean_absolute_difference_as_percent_of_the_mean_size": 0.8, "mean_absolute_difference_in_changes_between_members_as_percent_of_their_mean_size": 12.0}, "r²SCAN-D4 against ωB97M-V": {"on_each_member's_sign": {"agree": 3, "disagree": 0}, "on_each_pair's_order": {"agree": 3, "disagree": 0}, "mean_difference": 0.17, "mean_absolute_difference_as_percent_of_the_mean_size": 1.4, "mean_absolute_difference_in_changes_between_members_as_percent_of_their_mean_size": 15.9}, "B2GP-PLYP-D3(BJ) against ωB97M-V": {"on_each_member's_sign": {"agree": 3, "disagree": 0}, "on_each_pair's_order": {"agree": 3, "disagree": 0}, "mean_difference": -0.0567, "mean_absolute_difference_as_percent_of_the_mean_size": 0.4, "mean_absolute_difference_in_changes_between_members_as_percent_of_their_mean_size": 4.3}, "CCSD(T) against ωB97M-V": {"on_each_member's_sign": {"agree": 3, "disagree": 0}, "on_each_pair's_order": {"agree": 3, "disagree": 0}, "mean_difference": 0.00667, "mean_absolute_difference_as_percent_of_the_mean_size": 0.3, "mean_absolute_difference_in_changes_between_members_as_percent_of_their_mean_size": 4.7}}}, {"quantity": "the threshold at 0 K of dissociative attachment, with the electron on what remains, in eV", "methods_and_checks": ["A threshold is the least energy that an electron has to bring for the parts at rest, with no barrier or resonance calculated, and a negative one means that the step gives out energy. Single points in PySCF, in a triple-zeta basis with diffuse functions (quadruple zeta for CCSD(T)), on ωB97X-D3(BJ) structures, with a shared spin–orbit shift and, unless the value is vertical, zero-point energy. A member may never have been made. Each ion has the lowest form that any start reached. Other isomers weren't searched for, and may lie lower. Thresholds of attachment aren't checked against measurements."], "members": [{"member": "e⁻ + SO2 → SO⁻ + O", "ωB97M-V": 4.39, "PBE0-D3(BJ)": 4.25, "r²SCAN-D4": 4.43, "B2GP-PLYP-D3(BJ)": 4.36, "CCSD(T)": 4.43}, {"member": "e⁻ + SO2Cl → SOCl⁻ + O", "note": "The singlet of SOCl⁻ lies too close to its triplet to be sure of its spin.", "ωB97M-V": 1.76, "PBE0-D3(BJ)": 1.89, "r²SCAN-D4": 2.05, "B2GP-PLYP-D3(BJ)": 1.65, "CCSD(T)": 1.73}, {"member": "e⁻ + SO2Cl2 → SOCl2⁻ + O", "ωB97M-V": 1.53, "PBE0-D3(BJ)": 1.49, "r²SCAN-D4": 1.5, "B2GP-PLYP-D3(BJ)": 1.39, "CCSD(T)": 1.59}], "agreement": {"margin": 0.05, "all methods": {"on_each_member's_sign": {"agree": 3, "disagree": 0}, "on_each_pair's_order": {"agree": 3, "disagree": 0}}, "PBE0-D3(BJ) against ωB97M-V": {"on_each_member's_sign": {"agree": 3, "disagree": 0}, "on_each_pair's_order": {"agree": 3, "disagree": 0}, "mean_difference": -0.0167, "mean_absolute_difference_as_percent_of_the_mean_size": 4.0, "mean_absolute_difference_in_changes_between_members_as_percent_of_their_mean_size": 9.4}, "r²SCAN-D4 against ωB97M-V": {"on_each_member's_sign": {"agree": 3, "disagree": 0}, "on_each_pair's_order": {"agree": 3, "disagree": 0}, "mean_difference": 0.1, "mean_absolute_difference_as_percent_of_the_mean_size": 4.7, "mean_absolute_difference_in_changes_between_members_as_percent_of_their_mean_size": 11.2}, "B2GP-PLYP-D3(BJ) against ωB97M-V": {"on_each_member's_sign": {"agree": 3, "disagree": 0}, "on_each_pair's_order": {"agree": 3, "disagree": 0}, "mean_difference": -0.0933, "mean_absolute_difference_as_percent_of_the_mean_size": 3.6, "mean_absolute_difference_in_changes_between_members_as_percent_of_their_mean_size": 3.8}, "CCSD(T) against ωB97M-V": {"on_each_member's_sign": {"agree": 3, "disagree": 0}, "on_each_pair's_order": {"agree": 3, "disagree": 0}, "mean_difference": 0.0233, "mean_absolute_difference_as_percent_of_the_mean_size": 1.7, "mean_absolute_difference_in_changes_between_members_as_percent_of_their_mean_size": 3.1}}}]}